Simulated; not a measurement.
{"formula": "BaAg2GeSeS3", "space_group": "P1", "property": "Seebeck coefficient against doping and temperature", "of": {"carriers": "holes"}, "method": {"name": "Boltzmann equation at a constant relaxation time, on r²SCAN's bands with spin–orbit coupling and without rVV10", "program": "The DFT code and BoltzTraP2 26.3.1", "known_error": "In our tests on 18 doped crystals with gaps under 1 eV in r²SCAN, it missed 76 measured coefficients by 24 μV/K in the median, and nine in ten by under 100."}, "notes": ["BoltzTraP2 interpolated the bands from 384 k-points that symmetry leaves distinct, and misses further points near the edges by about 1 meV.", "Each mass is that of one parabolic band with as many holes and the same conductivity or Seebeck coefficient. Those are of the holes alone, and count the undoped crystal's own among them.", "The values without an axis are for grains of all orientations side by side. In so low a symmetry the axes are the conductivity's principal ones, which are found anew at each doping and temperature.", "While one sign of carrier conducts, the coefficient depends on how the relaxation time changes with energy, and not on its length. The second set of values has scattering in proportion to the density of states, which in doped crystals missed measurements by more, nearly always falling short, and sometimes had the wrong sign.", "The highest power factor is sought among the dopings of 10¹⁷ to 10²¹ per cm³ that give the coefficient the carriers' own sign, and leave the Fermi level within 0.5 eV of the gap.", "Doping only moves the Fermi level in the static crystal's bands, which is crude at 10²¹ per cm³. Phonon drag and polarons are left out, and whether the crystal can be so doped or so heated isn't calculated.", "The remaining notes are on the crystal's structure and ground state.", "r²SCAN+rVV10 puts Cu's and Ag's filled d levels too high, so such a compound's gap is typically 0.6 to 1.1 eV too narrow, and can close."], "caution": "Some of these results are doubtful; see the notes after them.", "structure": {"cell": {"a": 6.277, "b": 6.322, "c": 6.339, "alpha": 112.53, "beta": 114.52, "gamma": 100.87}, "sites": [["Ag", "1a", 0, 0, 0], ["Ag", "1a", 0.4023, 0.3737, 0.0019], ["Ba", "1a", 0.2057, 0.6828, 0.5144], ["Ge", "1a", 0.6871, 0.1674, 0.4903], ["Se", "1a", 0.0421, 0.5291, 0.8887], ["S", "1a", 0.3405, 0.1977, 0.4896], ["S", "1a", 0.669, 0.1493, 0.1257], ["S", "1a", 0.7282, 0.8301, 0.5014]], "relaxed_in": "r²SCAN+rVV10", "starting_structure": "a calculated one from the Open Quantum Materials Database"}, "values": {"net_doping_per_cm3": [1e+18, 1e+19, 1e+20, 1e+21], "seebeck_coefficient_microvolt_per_K": {"300 K": [396, 206, 66, null], "600 K": [488, 293, 122, null], "900 K": [506, 347, 165, null]}, "seebeck_coefficient_with_scattering_by_density_of_states_microvolt_per_K": {"300 K": [344, 161, 38, null], "600 K": [434, 241, 78, null], "900 K": [459, 289, 111, null]}, "seebeck_coefficient_by_axis_microvolt_per_K": {"best conducting": {"300 K": [396, 206, 66, null], "600 K": [488, 293, 122, null], "900 K": [510, 348, 166, null]}, "second": {"300 K": [396, 206, 66, null], "600 K": [488, 293, 121, null], "900 K": [511, 346, 164, null]}, "third": {"300 K": [395, 205, 66, null], "600 K": [487, 292, 121, null], "900 K": [492, 346, 165, null]}}, "conductivity_over_relaxation_time_1e18_per_ohm_m_s": {"300 K": [0.061, 0.6, 5.5, null], "600 K": [0.057, 0.57, 5.3, null], "900 K": [0.056, 0.54, 5.1, null]}, "conductivity_over_relaxation_time_by_axis_1e18_per_ohm_m_s": {"best conducting": {"300 K": [0.077, 0.76, 7.0, null], "600 K": [0.073, 0.72, 6.8, null], "900 K": [0.072, 0.68, 6.5, null]}, "second": {"300 K": [0.067, 0.67, 6.2, null], "600 K": [0.064, 0.63, 5.9, null], "900 K": [0.063, 0.6, 5.6, null]}, "third": {"300 K": [0.038, 0.37, 3.4, null], "600 K": [0.035, 0.35, 3.3, null], "900 K": [0.035, 0.33, 3.1, null]}}, "undoped_seebeck_coefficient_microvolt_per_K": {"600 K": -122, "900 K": -74}, "undoped_seebeck_coefficient_with_scattering_by_density_of_states_microvolt_per_K": {"600 K": -39, "900 K": 29}, "undoped_seebeck_coefficient_by_axis_microvolt_per_K": {"best conducting": {"600 K": -99, "900 K": -53}, "second": {"600 K": -42, "900 K": -10}, "third": {"600 K": -272, "900 K": -194}}, "undoped_conductivity_over_relaxation_time_1e18_per_ohm_m_s": {"600 K": 0.0005, "900 K": 0.017}, "undoped_conductivity_over_relaxation_time_by_axis_1e18_per_ohm_m_s": {"best conducting": {"600 K": 0.00062, "900 K": 0.022}, "second": {"600 K": 0.00051, "900 K": 0.018}, "third": {"600 K": 0.00037, "900 K": 0.013}}, "undoped_carriers_of_each_sign_per_cm3": {"600 K": 3800000000000000.0, "900 K": 1.5e+17}, "fermi_level_below_the_valence_band_top_eV": {"300 K": [-0.05, 0.02, 0.15, null], "600 K": [-0.16, -0.04, 0.14, null], "900 K": [-0.3, -0.11, 0.11, null]}, "conductivity_mass_in_electron_masses": {"300 K": [0.46, 0.47, 0.51, null], "600 K": [0.49, 0.49, 0.53, null], "900 K": [0.52, 0.53, 0.56, null]}, "seebeck_mass_in_electron_masses": {"300 K": [0.47, 0.47, 0.49, null], "600 K": [0.48, 0.48, 0.49, null], "900 K": [0.49, 0.49, 0.51, null]}, "highest_power_factor_over_relaxation_time_1e10_W_per_m_K2_s": {"300 K": 2.9, "600 K": 7.9, "900 K": 14}, "doping_at_that_power_factor_per_cm3": {"300 K": 3e+19, "600 K": 8e+19, "900 K": 2e+20}, "seebeck_coefficient_at_that_power_factor_microvolt_per_K": {"300 K": 130, "600 K": 136, "900 K": 137}, "gap_of_these_bands_eV": 0.9}, "ground_state": {"method": "r²SCAN+rVV10", "program": "dft", "energy_above_hull_meV_per_atom": 2, "magnetic_order": "none"}, "notes_on_the_results": {"notes": ["The undoped crystal's own electrons and holes change the coefficient by 10 μV/K or more up to 10¹⁸ per cm³ at 900 K, and the second set's often at heavier doping and lower temperature too. Those values hang on the gap, and on giving electrons and holes the same relaxation time. r²SCAN usually makes a gap too narrow. HSE06 gives these bands a gap of 1.46 eV.", "The bands have a gap of 0.90 eV, against a gap of 0.91 eV without spin–orbit coupling.", "Within 0.3 eV of their top, the valence bands have maxima at the zone-boundary point k = (0.5, 0.5, −0.5) (one valley). Here k is in the reciprocal axes of the conventional cell. Valleys with a barrier of under 15 meV between them count as one.", "The undoped values hang on the gap, and the coefficient above all on the assumption that electrons and holes have the same relaxation time. At 900 K the two sets disagree even in its sign, so the bands alone don't settle it. At 600 K they hold only for a perfect crystal, since a real one's defects can outnumber so few carriers. At 300 K the gap is too wide for the sums to give them.", "A null Seebeck coefficient at one doping is where the Fermi level would lie over 0.5 eV beyond the gap, which wasn't calculated."]}, "run_times": {"this_property": ["r²SCAN single point (8 atoms, 4×4×4 k-mesh): 12 s on 4 vCPUs (AMD EPYC).", "r²SCAN single point (8 atoms, 6×6×6 k-mesh): 13 s on 16 vCPUs (AMD EPYC).", "r²SCAN single point with band energies (8 atoms, 5×5×5 k-mesh, bands at 373 k-points): 24 s on 16 vCPUs (AMD EPYC).", "r²SCAN single point with band energies (8 atoms, 5×5×5 k-mesh, bands at 30 k-points): 25 s on 4 vCPUs (AMD EPYC).", "r²SCAN+SOC single point with band energies, 3 runs (8 atoms, 120 k-points): from 31 s (bands at 140 k-points) to 50 s (bands at 160 k-points) on 16 vCPUs (AMD EPYC), summing to 1.9 min.", "BoltzTraP2, band interpolation and Boltzmann transport (8 atoms, 6 bands, 384 irreducible k-points): 8 s on 4 vCPUs (AMD EPYC).", "BoltzTraP2, band interpolation and search for valleys (8 atoms, 6 bands, 384 irreducible k-points): 5 s on 4 vCPUs (AMD EPYC).", "Together these used 44 vCPU-minutes."]}}